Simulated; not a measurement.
{"fragment": "Mo((CH3)3CNH)((CH3)3CN)N", "formula": "MoC8H19N3", "face": "β-Mo₂N(001)", "about": "Part of a network of reactions for the thermal atomic layer deposition of Mo2N on itself. The slab was cut from the crystal at rev-vdW-DF2's lattice (a = 4.244, c = 7.987 Å), and is 10.3 Å thick, with its lowest 67% of atoms held and Mo and N outermost. In rev-vdW-DF2 it had the lowest surface energy of 12 endings with the film's own formula, of 8 low-index faces that aren't polar, each in its smallest cell. In rev-vdW-DF2's tests of this slab with Cl, CO and an adatom, a finer k-mesh than the energies' moved an energy of adsorption by up to 0.03 eV (1.3%), a wider cell (where the site was the same) by 0.01 eV (0.4%), and more held layers by 0.01 eV (0.6%), where the percentages are of those energies' mean size. In rev-vdW-DF2 3.5% of the bulk crystal's phonon modes are imaginary, down to 125i cm⁻¹, so it may distort, though this slab didn't. By that functional's static energies this ending would take up more N wherever the film is stable, so a lone fragment here binds to a face that would probably be partly covered. Vibrations are taken on a rigid slab, so by the reduced mass the stretch of a bond to one of its N, other than H's, can be a quarter or more too low. The film is taken to be this form of the crystal, though it may grow in another, or be amorphous.", "method": "Plane-wave PAW DFT. rev-vdW-DF2 made the structures and vibrations, from starts that learned potentials proposed, and r²SCAN+rVV10, optB88-vdW and RPBE are single points on those structures. optB88-vdW is close kin to rev-vdW-DF2, so their agreement shows little, and RPBE has no dispersion, so it binds large fragments too weakly. A star marks what is adsorbed. Each fragment is alone in its cell on a clean face, where a film that grows is crowded and rough. Energies are electronic, with no zero-point energy unless they say so. The slab is Mo108N54, with its lowest 108 atoms held, in a cell of 1.62 nm² by 30 Å, with a dipole correction. Its k-mesh is 2×2 shifted for structures and 2×2 shifted for energies, which are extrapolated from a Gaussian smearing of 0.2 eV. Each energy had a search for lower electronic states. rev-vdW-DF2's also tested for a magnet, and the other methods have spin only where it found one. Free molecules and solids were relaxed in rev-vdW-DF2 too, in cells and meshes of their own, and each method has one cutoff for them and the slab. Atoms count as bonded within 1.22 times the sum of their covalent radii plus 0.1 Å, and hollows of different stacking aren't told apart. Wavenumbers are with the slab held still, so by the reduced mass the stretch of a bond to one of its atoms is too low, by up to about half where that atom is much the lighter.", "search": "The learned potential PET-MAD relaxed 112 starts, which were made by docking it at random sites. It then tried 96 changes to the lowest. Another learned potential relaxed 144 more starts. DFT relaxed 4 of the proposed structures.", "known_errors": ["Against 9 binding energies of H, O and small molecules on Ru, Rh and Ir, derived from measurements, the mean absolute error was 0.33 eV (29% of the mean size) in rev-vdW-DF2, 0.49 (43%) in r²SCAN+rVV10, 0.33 (29%) in optB88-vdW and 0.29 (25%) in RPBE. In rev-vdW-DF2, all of them were too strong. RPBE's error is mostly that of NH₃ and two alkanes, which it binds too weakly or not at all. In rev-vdW-DF2, 7 differences between them of over 0.2 eV (0.61 on average) were 25% off, and 100% had the right sign. So rev-vdW-DF2 missed our pass mark (0.2 eV and 25%, with differences under 50% off and 85% right in sign). Trends between faces are barely tested. No measured case had a halogen, a precursor or a large ligand, or was on Mo or a compound.", "In all 26 whole reactions that were checked against tabulated enthalpies (of metal halides, carbonyls and RuO₄), all four methods put the way from the gaseous precursor to the film too far uphill, by a mean 1.6 to 1.9 eV a molecule (47% to 57% of the mean size). Their spread doesn't show this error, and how it's shared among the steps is unknown.", "A random 75 early fragments were searched again, about three times as hard and from another seed. In rev-vdW-DF2 that found a state over 0.1 eV lower (3% of a mean formation energy) in 6 of them, by at most 0.8 eV. The larger ones among them had had about 50 to 65 starts on PET-MAD, where later ones have 112."], "first_starts_that_became_something_else_on_PET-MAD": {"Mo((CH3)3CNH)((CH3)3CN)* + N*": 1}, "formation_energy_eV": {"reaction": "Mo(solid) + 8 CH4(g) + 3 NH3(g) → Mo((CH3)3CNH)((CH3)3CN)N* + 11 H2(g)", "rev-vdW-DF2": 2.94, "r²SCAN+rVV10": 3.43, "optB88-vdW": 2.54, "RPBE": 7.0, "range": "4.46 eV, 112% of their mean size (0.89 eV without RPBE)", "signs": "agree"}, "in_rev-vdW-DF2": {"bonded": "Mo to 4 Mo; N to 1 Mo (×3)", "bonds_to_the_slab_Å": {"Mo1–Mo(s)": [2.69, 2.75, 2.83, 3.14], "N15–Mo(s)": [2.22], "N30–Mo(s)": [1.97], "N31–Mo(s)": [2.01]}, "own_bonds_Å": {"C2–C6": 1.54, "C6–C7": 1.53, "C6–C11": 1.53, "Mo1–N15": 2.14, "C6–N15": 1.5, "C17–C21": 1.54, "C21–C22": 1.54, "C21–C26": 1.54, "Mo1–N30": 1.98, "C21–N30": 1.46, "Mo1–N31": 1.76}, "bader_charge_e": -1.07, "bader_charges_e": {"Mo1": 1.28, "C2": 0.01, "C6": 0.34, "C7": 0.01, "C11": 0.02, "N15": -1.14, "C17": 0.01, "C21": 0.38, "C22": 0.01, "C26": 0.01, "N30": -1.15, "N31": -1.0}, "work_function_eV": {"clean": 4.16, "with_it": 3.55}, "d_band_centre_of_the_bonded_atoms_when_clean_eV": -0.31, "largest_move_of_a_slab_atom_Å": 0.19, "wavenumbers_cm-1": "34 65 65 69 75 81 112 136 178 189 211 213 235 244 251 261 269 289 292 304 321 328 355 369 382 385 438 461 484 508 530 563 618 752 756 770 809 876 877 887 898 911 919 930 983 991 992 1008 1015 1152 1156 1165 1183 1193 1201 1296 1299 1314 1333 1336 1348 1360 1404 1406 1410 1412 1417 1424 1425 1434 1441 1445 1448 1453 2777 2792 2824 2884 2921 2925 2956 2960 2963 2978 2990 2994 2995 2997 3002 3007 3010 3027 3301", "poses_and_their_eV_above_it_on_the_structures_mesh": [["Mo to 4 Mo; N to 1 Mo (×3)", 0.0], ["Mo to 4 Mo; N to 1 Mo (×3)", 0.11], ["Mo to 4 Mo; N to 1 Mo (×2); N to 2 Mo", 0.28]], "structure_Å": "Mo1 0.00 0.00 1.76; C2 0.03 -2.16 4.44; H3 0.73 -1.32 4.36; H4 -0.97 -1.77 4.68; H5 0.36 -2.80 5.27; C6 -0.02 -2.95 3.11; C7 -0.94 -4.16 3.26; H8 -1.01 -4.70 2.29; H9 -1.96 -3.85 3.54; H10 -0.57 -4.86 4.02; C11 1.40 -3.41 2.76; H12 1.35 -4.14 1.92; H13 2.04 -2.57 2.49; H14 1.85 -3.96 3.61; N15 -0.56 -2.04 2.05; H16 -1.59 -2.09 2.13; C17 -0.20 2.11 4.31; H18 -1.12 1.52 4.43; H19 0.67 1.44 4.34; H20 -0.13 2.79 5.17; C21 -0.23 2.89 2.98; C22 -1.43 3.85 2.98; H23 -1.44 4.43 2.03; H24 -2.38 3.29 3.05; H25 -1.38 4.57 3.80; C26 1.08 3.68 2.83; H27 1.26 4.35 3.69; H28 1.02 4.32 1.93; H29 1.93 2.99 2.73; N30 -0.36 1.94 1.88; N31 1.76 -0.06 1.78; Mo(s) -2.37 -0.01 -0.31; Mo(s) 1.82 -0.03 -0.23; Mo(s) -0.33 2.01 -0.09; Mo(s) -0.32 -2.06 -0.16"}, "run_times": ["a search for a fragment's poses with the learned potential PET-MAD (193 atoms): 1,756 s on 16 vCPUs (AMD EPYC).", "relaxations with a learned potential, and not DFT (193 atoms): 60 s on one shared H100.", "rev-vdW-DF2 relaxation of a slab, 5 runs (162 to 193 atoms): 446 to 4,659 s each on 16 vCPUs (AMD EPYC, Intel Xeon).", "rev-vdW-DF2 single point on a slab, with a search for lower electronic states, 3 runs (162 to 193 atoms): 199 to 755 s each on 16 vCPUs (AMD EPYC, Intel Xeon).", "r²SCAN+rVV10 single point on a slab, with a search for lower electronic states, 2 runs (162 to 193 atoms): 330 to 519 s each on 16 vCPUs (AMD EPYC, Intel Xeon).", "optB88-vdW single point on a slab, with a search for lower electronic states, 2 runs (162 to 193 atoms): 113 to 121 s each on 16 vCPUs (AMD EPYC).", "RPBE single point on a slab, with a search for lower electronic states, 2 runs (162 to 193 atoms): 80 to 101 s each on 16 vCPUs (AMD EPYC, Intel Xeon).", "rev-vdW-DF2 force constants of an adsorbate by finite differences in the DFT code, 6 runs (193 atoms): 1,669 to 5,210 s each on 16 vCPUs (AMD EPYC, Intel Xeon)."]}